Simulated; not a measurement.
{"property": "XPS core-level shifts at a defect", "host": "zinc-blende GaAs", "formula": "GaAs", "space_group": "F-43m", "defect": "an interstitial Au", "symbol": "Au_i(+1)", "charge": 1, "series": ["Core-level shifts of Au in zinc-blende GaAs", "Core-level shifts of the host's atoms around an interstitial guest in zinc-blende GaAs"], "method": "Every value is calculated by DFT, and not measured, in the plane-wave PAW program VASP 6.6.1. The cell has 216 sites, on a lattice from r²SCAN in our DFT code, with one mean-value k-point, a cutoff of 410 eV, a finer grid for the density than usual and the PAW files As_GW, Au and Ga_GW. The Ga that gets a hole has Ga_d_GW instead, whose d shell is in the valence, both with the hole and without, but not in the relaxation or the table of atoms. The start is the lowest state of this charge in an earlier search of many sites, shapes and spins, in r²SCAN and HSE06. Its relaxation is in the meta-GGA r²SCAN, as a closed shell. That state's bonds, charges and core levels are used to choose at most three atoms, within 5.5 Å of the defect. On that structure, r²SCAN, the screened hybrid HSE06 and the GGA PBEsol give each one's binding energy as the difference of two total energies (ΔSCF), without and with a whole core hole. Its electron leaves the cell, the valence electrons relax, and the atoms and the other core electrons are held. The hole has no spin, and there is no spin–orbit coupling. Such an energy holds a constant of the PAW file, so only its shift is given, from a reference in the same supercell. Our own code aligns each cell with the perfect one by its far atoms' core levels, and takes out the potential of a charged defect's images, as Kumagai and Oba's point charges (Phys. Rev. B 89, 195205) in the crystal's calculated static permittivity. Bader charges are from critic2, with the smooth valence density summed in the whole density's basins, so they can differ from all-electron ones. The warm-ups start from neutral atoms' density, which in a charged cell draws a harmless warning from VASP's mixer (BRMIX).", "definitions": "A positive shift is to a higher binding energy. It's that between two peaks of one sample, with one Fermi level, in the limit of few defects. A defect that moves the Fermi level also moves all the peaks together, which isn't counted. A charged defect's own potential is counted, with no screening by free carriers or by a nearby defect of the other sign. The initial-state part is from the Kohn–Sham core level in the ground state, and the screening part is the rest, which is negative where the electrons screen the hole better than at the reference. The final state is the one that an SCF with a closed shell reached, and there are no satellites, widths or intensities. Few atoms lie beside a dilute defect, so a shift doesn't show that its peak could be seen. A small v is a vacancy.", "lab_check": "This method missed its lab check, whose mark was a mean miss of 25%. On 36 shifts of a host's atom with one or two known bonds changed, r²SCAN's mean miss was 0.63 eV, or 56% of the measured shifts' mean size (59% in HSE06 and 52% in PBEsol). Of the 34 that were measured at 0.3 eV or more, it gave 33 the right sign and 1 almost no shift, but it gave the smaller shift of Si–H in silicon the wrong sign. All are lines of O, C, Si, Ge or As, so no metal's line was checked, and none was measured at a lone defect in a bulk crystal. They are of the same bond at a surface, at an interface or in a film, where its strain, screening and charge differ. Our shift was too large in 13 of the 14 where our defect was charged (mostly O–H), and too small in 15 of the 22 where it was neutral. On 6 shifts between two forms of a guest, mostly in heavily doped or implanted samples, r²SCAN's mean miss was 2.55 eV (89%), with every sign right. Most of that miss is from two shifts in SiO₂ between forms of opposite charge, which it made about 2.5 times too large.", "known_error": "In our tests in r²SCAN, a cell about twice as large moved 35 shifts at 16 charged defects by a mean 0.02 eV (1.5% of their mean size) and at most 0.08, and 12 shifts at 6 neutral ones by a mean 0.04 eV (6%) and at most 0.15, at a deep defect in silicon. A cutoff of 600 eV with harder PAW files for the light elements moved 20 shifts by a mean 0.01 eV (0.7%). Like atoms' core levels in the perfect cells differ by up to 0.04 eV, and mostly by under 0.01, so a shift of under 0.1 eV means little. Searching 47 defects again, with three times the random moves, found a state that was over 0.1 eV lower at 5 of their 154 stable charges (3%), all in oxides.", "notes": ["With one k-point, atoms that should be alike beside a deep defect in silicon can differ in their places and shifts, and the most shifted of them is the one given. This host's narrow gap probably gives it the same error.", "Au's PAW file holds its 5s and 5p shells frozen. It wasn't tested, but in our tests on gas molecules such files made W's and Pt's 4f shifts 31 and 4% larger than all-electron ΔSCF's in PySCF.", "This PAW file for As freezes the shallow 3d shell that holds the hole, which can put its shifts off, above all beside O or F. "], "lines": [{"line": "Au 4f", "atom": "Au1", "which": "the defect's own Au", "neighbours_in_r²SCAN": "3 Ga at 2.54 to 2.56 Å and 3 As at 2.55 Å", "Bader_charge_in_r²SCAN_e": -0.32, "against": "the line of Au_Ga(-2) in the same crystal", "shift_eV": {"r²SCAN": 2.39, "HSE06": 2.47, "PBEsol": 2.16}, "agreement_between_methods": "The three methods agree on the sign. They span 0.31 eV, or 13% of their mean size.", "parts_in_r²SCAN_eV": {"initial_state": 2.21, "screening": 0.18}, "alignment_and_images_included_in_r²SCAN_eV": 0.55, "reference_sites_in_r²SCAN": [{"neighbours": "4 As at 2.48 to 2.49 Å", "Bader_charge_e": -0.33}]}, {"line": "Ga 2p", "atom": "Ga2", "which": "the Ga whose bonds the defect changes most, or one of several such, which is on or near a site of its own, 2.5 Å from the nearest part of the defect", "neighbours_in_r²SCAN": "4 As at 2.40 to 2.68 Å and 1 Au at 2.54 Å", "Bader_charge_in_r²SCAN_e": 0.66, "against": "the line of Ga in the perfect crystal", "shift_eV": {"r²SCAN": 0.37, "HSE06": 0.39, "PBEsol": 0.33}, "agreement_between_methods": "The three methods agree on the sign. They span 0.06 eV, or 17% of their mean size.", "parts_in_r²SCAN_eV": {"initial_state": 0.41, "screening": -0.04}, "alignment_and_images_included_in_r²SCAN_eV": 0.21, "reference_sites_in_r²SCAN": [{"neighbours": "4 As at 2.45 Å", "Bader_charge_e": 0.67}]}, {"line": "As 3d", "atom": "As6", "which": "the As whose bonds the defect changes most, or one of several such, which is on or near a site of its own, 2.5 Å from the nearest part of the defect", "neighbours_in_r²SCAN": "4 Ga at 2.45 to 2.67 Å and 1 Au at 2.55 Å", "Bader_charge_in_r²SCAN_e": -0.58, "against": "the line of As in the perfect crystal", "shift_eV": {"r²SCAN": 0.27, "HSE06": 0.28, "PBEsol": 0.25}, "agreement_between_methods": "The three methods agree on the sign. They span 0.03 eV, or 11% of their mean size.", "parts_in_r²SCAN_eV": {"initial_state": 0.41, "screening": -0.14}, "alignment_and_images_included_in_r²SCAN_eV": 0.21, "reference_sites_in_r²SCAN": [{"neighbours": "4 Ga at 2.45 Å", "Bader_charge_e": -0.67}]}], "structure_in_r²SCAN": {"shape": "One Au lies between the sites, with 3 Ga at 2.54 to 2.56 Å and 3 As at 2.55 Å.", "largest_force_eV_per_Å": 0.03, "triplet_above_the_closed_shell_at_this_structure_and_k_point_eV": 1.48, "nearest_and_most_shifted_atoms": {"columns": "atom, x, y and z (Å from the defect's middle), Bader charge (e), and initial-state shift (eV; As 3d, Au 4f and Ga 2p) from its own site in the perfect crystal, or for one of the defect's own atoms from its reference. The initial-state shifts of Ga are rough here, with the d shell frozen, which has moved them by up to 0.6 eV, or more than their size", "rows": ["Au1 0.000 0.000 0.000 -0.32 +2.21", "Ga2 2.299 -0.762 -0.772 +0.66 +0.48", "Ga3 -0.775 -0.763 2.301 +0.67 +0.47", "As4 0.768 -2.300 0.773 -0.58 +0.40", "As5 0.751 0.792 -2.303 -0.58 +0.41", "As6 -2.304 0.790 0.754 -0.58 +0.41", "Ga7 -0.783 2.314 -0.779 +0.66 +0.45", "As8 -2.107 -2.091 -2.104 -0.66 +0.26", "Ga9 2.097 2.114 2.100 +0.67 +0.34", "As10 3.574 0.716 0.703 -0.65 +0.26", "As11 0.699 0.715 3.577 -0.65 +0.26", "Ga12 -0.716 -3.576 -0.712 +0.67 +0.19", "As13 0.697 3.587 0.700 -0.65 +0.25", "Ga14 -0.718 -0.697 -3.587 +0.67 +0.19", "Ga15 -3.590 -0.697 -0.715 +0.67 +0.19", "As16 3.596 -2.184 -2.199 -0.63 +0.31"]}, "references": {"Au_Ga(-2)": "One Au lies on a 4-fold site of Ga, with 4 As at 2.48 to 2.49 Å."}, "primitive_cell_Å": ["2.8340 -2.8341 0.0000", "-2.8340 0.0000 -2.8340", "2.8340 2.8341 0.0000"], "supercell_matrix": [[3, 6, 3], [3, 0, 3], [3, 0, -3]], "nearest_image_Å": 17}, "run_times": ["r²SCAN relaxation in VASP, with core levels and a triplet's single point, 2 runs (216 to 217 atoms): 1,317 to 1,511 s each on 16 vCPUs (AMD EPYC).", "r²SCAN relaxation of the perfect cell in VASP, with core levels (216 atoms): 655 s on 16 vCPUs (AMD EPYC).", "r²SCAN single point in VASP, and its Bader charges in critic2, 3 runs (216 to 217 atoms): 907 to 1,138 s each on 16 vCPUs (AMD EPYC, Intel Xeon).", "r²SCAN single points without a core hole and with each, in VASP, from a semilocal warm-up, 5 runs (216 to 217 atoms): 727 to 2,575 s each on 16 vCPUs (AMD EPYC).", "HSE06 single point without a core hole, in VASP, from a semilocal warm-up, 5 runs (216 to 217 atoms): 1,531 to 3,082 s each on 16 vCPUs (AMD EPYC, Intel Xeon).", "HSE06 single point with a core hole, in VASP, from a semilocal warm-up, 6 runs (216 to 217 atoms): 1,584 to 2,381 s each on 16 vCPUs (AMD EPYC, Intel Xeon).", "PBEsol single points without a core hole and with each, in VASP, from a semilocal warm-up, 5 runs (216 to 217 atoms): 508 to 785 s each on 16 vCPUs (AMD EPYC, Intel Xeon).", "PBEsol single point without a core hole, in VASP, from a semilocal warm-up (216 atoms): 140 s on 16 vCPUs (Intel Xeon)."]}